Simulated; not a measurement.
{"formula": "Ca2RhO3", "space_group": "Immm", "property": "magnetic ordering temperature, exchange couplings and magnons", "method": {"name": "r²SCAN linear response, with a classical Monte Carlo", "program": "The DFT code and UppASD 6.0.2"}, "notes": ["These values belong to the calculated collinear order, which may well not be the real one, and another order would have others.", "The spins are turned slightly, with all the electrons free to relax, and the energy is mapped on E = −Σ J e·e over pairs of unit vectors, so a positive J favours parallel spins.", "The Curie–Weiss temperature is much rougher than an ordering temperature, and can have the wrong sign where couplings compete.", "A coupling's neighbours are the number of such pairs that an atom of its first site has, on average.", "An element's sites are numbered as they come in the structure.", "The remaining notes are on the crystal's structure and ground state.", "Without a U, r²SCAN can turn an insulating oxide or halide with moments into a metal.", "r²SCAN can give a metal moments that are too large, or that the real one lacks, and can choose the wrong order."], "caution": "Some of these results are doubtful; see the notes after them.", "values": {"curie_temperature_K": null, "mean_field_temperature_K": 759, "curie_weiss_temperature_K": 759, "model_keeps_the_order": true, "magnon_bandwidth_meV": 1080, "mean_spins_with_what_they_induce_μB": {"Rh": 0.99}, "chief_couplings": [{"pair": "Rh–Rh", "distance_Å": 3.27, "neighbours": 2, "J_meV": 46.9}, {"pair": "Rh–Rh", "distance_Å": 3.81, "neighbours": 2, "J_meV": 100.9}, {"pair": "Rh–Rh", "distance_Å": 5.02, "neighbours": 4, "J_meV": -22.0}, {"pair": "Rh–Rh", "distance_Å": 6.53, "neighbours": 2, "J_meV": 16.7}, {"pair": "Rh–Rh", "distance_Å": 7.56, "neighbours": 4, "J_meV": -7.4}, {"pair": "Rh–Rh", "distance_Å": 7.62, "neighbours": 2, "J_meV": -12.1}, {"pair": "Rh–Rh", "distance_Å": 11.42, "neighbours": 2, "J_meV": -9.6}, {"pair": "Rh–Rh", "distance_Å": 13.16, "neighbours": 4, "J_meV": 0.33}, {"pair": "Rh–Rh", "distance_Å": 13.16, "neighbours": 8, "J_meV": 0.0}]}, "structure": {"cell": {"a": 3.267, "b": 3.808, "c": 12.477}, "sites": [["Ca", "4i", 0, 0, 0.3481], ["Rh", "2a", 0, 0, 0], ["O", "2d", 0.5, 0, 0.5], ["O", "4i", 0, 0, 0.1658]], "relaxed_in": "r²SCAN", "starting_structure": "a calculated one from the Alexandria database"}, "ground_state": {"method": "r²SCAN", "program": "dft", "energy_above_hull_meV_per_atom": 89, "magnetic_order": "ferromagnetic", "kind_of_order_is_decided_in_this_method": false}, "notes_on_the_results": {"notes": ["An oxide or a halide without a gap is often a false metal, whose couplings can be far from the real crystal's.", "In this calculation it is a metal. The moment on O1 (0.22 μB) counts as induced, and not as a spin. Induced moments are by Hirshfeld's partitioning.", "All of one atom's couplings add up to: Rh +196 meV. The model fades them out between 12 and 24 Å, and each sum is of the faded ones, though the chief couplings are given whole.", "This order isn't quite stable in the model, but cooling it in UppASD finds nothing that is lower by a thousandth of its energy. But the DFT code, with all the couplings that its k-mesh gives and none faded out, warned that the order is unstable. So it is doubtful that the order holds, though the model keeps it.", "In a classical Monte Carlo (UppASD) it orders at 84 K, against 759 K in mean field. In two directions or three the order has next to no stiffness against a slow twist, since its couplings are weak there, or cancel. The Monte Carlo's figure then rests on what little holds the order together, and on the shape of the sample that was simulated, so it isn't given as a value. Whether and where the real crystal orders would also depend on quantum fluctuations and on the anisotropy, which is left out.", "The magnons are from linear spin-wave theory without anisotropy, and the long waves depend too much on distant couplings to be settled. The higher magnons would be broadened by the electrons' spin flips. The model holds these small moments at a fixed size, so its magnons may be far off.", "The response is on a k-mesh of 1,125 points, with a smearing of 0.1 eV.", "A metal's distant couplings converge slowly. In our test on 142 metals of up to 16 atoms, by the force theorem, a k-mesh 1.5 times as fine, with the couplings faded out by 36 Å, changed the mean-field temperature by a median 1%. It changed those stiffnesses and magnon speeds that we would give as values by a median 3%, and one in ten by over 14%, and it reversed the order's stability against small turns in 9 of the metals.", "The remaining notes are on the crystal's structure and ground state.", "The magnetic order is undecided, since the lowest states are too close to rank with confidence.", "The ground state leaves out spin–orbit coupling, which is strong on Rh, and can change or remove the moments, and with them the order and any gap."]}, "run_times": {"this_property": ["r²SCAN single point (6 atoms, 240 k-points, spin-polarised, light settings): 9 s on 4 vCPUs (Intel Xeon).", "r²SCAN single point with exchange couplings (6 atoms, 1,125 k-points, spin-polarised): 7.4 min on 4 vCPUs (Intel Xeon).", "UppASD, classical Heisenberg Monte Carlo temperature scan with the model's ground state and spin waves (1 spin and 380 couplings per cell, supercells of some thousands of spins): 14 min on 2 vCPUs (AMD EPYC).", "Together these used 58 vCPU-minutes."]}}